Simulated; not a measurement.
{"formula": "KTmS2", "space_group": "R-3m", "property": "effective masses", "method": {"name": "r²SCAN without spin–orbit coupling or phonons, as the bare bands' conductivity masses, averaged over each edge's carriers at 300 K", "program": "Our DFT code and BoltzTraP2 26.3.1", "known_error": "We have no test with 4f electrons in the core, and in our tests against HSE06 with spin–orbit coupling, r²SCAN's mean masses were 8% off for the electrons of 12 semiconductors and 13% off for the holes of nine, which were mostly too light."}, "notes": ["A carrier's mass is the harmonic mean over directions.", "The distance to the next band is the least at one k-point, among the states within 0.1 eV of the edge.", "Real 4f levels, which are left out, can lie within the gap, and then take the place of a band edge.", "Spin–orbit coupling splits a degenerate valence top, and can make the holes' density-of-states mass lighter.", "Coordinates of k are in the reciprocal axes of the conventional cell.", "The remaining notes are on the crystal's structure and ground state.", "Tm is calculated as trivalent, with its 4f electrons held in the core, so their moment and levels are left out. Its PAW file is pslibrary's, regenerated with an added f projector that was set by agreement with VASP.", "The gap in r²SCAN is usually too narrow, but the 4f levels that are left out, above all Pr's and Tb's, can really lie inside a wide gap, and make the real one narrower still."], "values": {"electron_mass_mₑ": 0.55, "electron_masses_by_direction_mₑ": {"in the ab plane": 0.49, "along c": 0.73}, "electron_density_of_states_mass_mₑ": 1.4, "effective_density_of_conduction_states_at_300_K_per_cm3": 4.2e+19, "conduction_bottom_at": "zone-boundary point k = (0, 0.5, 1)", "distance_to_the_next_conduction_band_eV": 2.61, "hole_mass_mₑ": 0.85, "hole_masses_by_direction_mₑ": {"in the ab plane": 0.61, "along c": 4.3}, "hole_density_of_states_mass_mₑ": 1.7, "effective_density_of_valence_states_at_300_K_per_cm3": 5.7e+19, "valence_top_at": "Γ", "distance_to_the_next_valence_band_eV": 0.0}, "structure": {"cell": {"a": 3.977, "c": 21.913}, "sites": [["K", "3a", 0, 0, 0], ["Tm", "3b", 0, 0, 0.5], ["S", "6c", 0, 0, 0.2333]], "relaxed_in": "r²SCAN", "starting_structure": "a measured one from the Crystallography Open Database"}, "ground_state": {"method": "r²SCAN", "program": "our DFT code", "energy_above_hull_meV_per_atom": 0, "magnetic_order_without_4f_moments": "none"}, "notes_on_the_results": {"notes": ["Two bands meet at the valence top."]}, "run_times": {"this_property": ["Our DFT code, r²SCAN single point with band energies, 7 runs (4 atoms, 108 k-points): from 4 s (bands at 1 k-point) to 10 s (bands at 320 k-points) on 4 vCPUs (AMD EPYC), summing to 50 s.", "BoltzTraP2, band interpolation and Boltzmann transport (4 atoms, 4 bands, 780 irreducible k-points): 39 s on 4 vCPUs (Intel Xeon).", "Together these used 5.9 vCPU-minutes."]}}